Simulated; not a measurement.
{"formula": "CsLiThTe3", "space_group": "Cmcm", "property": "spin–orbit splittings at the band edges", "method": {"name": "r²SCAN with spin–orbit coupling", "program": "dft", "known_error": "In our tests on 11 semiconductors with no atom heavier than tellurium, r²SCAN's split-off energies were typically 5% under the measured ones (in Carrier and Wei, arXiv:cond-mat/0403409), while its gaps are usually too narrow, and its spin splittings have had only one test against measurement (Sakano et al., arXiv:1205.3005)."}, "notes": ["The bands, and so the gap, were made self-consistent with spin–orbit coupling, with no atom moved.", "The crystal has an inversion, which with time reversal keeps every level twofold, so no band's spins are split.", "Coordinates of k are in the reciprocal axes of the conventional cell.", "The remaining notes are on the crystal's structure and ground state.", "The gap in r²SCAN+rVV10 is typically 20 to 30% too narrow, by our tests.", "With spin–orbit coupling a gap in r²SCAN+rVV10 is usually too narrow, so it needn't be nearer the real one than the gap without."], "values": {"r²SCAN_gap_without_the_coupling_eV": 2.1, "r²SCAN_gap_with_the_coupling_eV": 1.88, "valence_top_at": "Γ", "conduction_bottom_at": "zone-boundary point k = (0, 1, 0)", "valence_spin_splitting_meV": 0, "valence_spin_splitting_coefficient_α_eV_Å": 0, "conduction_spin_splitting_meV": 0, "conduction_spin_splitting_coefficient_α_eV_Å": 0}, "structure": {"cell": {"a": 4.593, "b": 16.233, "c": 11.976}, "sites": [["Cs", "4c", 0, 0.2579, 0.25], ["Li", "4c", 0, 0.5405, 0.25], ["Th", "4a", 0, 0, 0], ["Te", "4c", 0, 0.9451, 0.25], ["Te", "8f", 0, 0.3731, 0.5505]], "relaxed_in": "r²SCAN+rVV10", "starting_structure": "a calculated one from the Open Quantum Materials Database"}, "ground_state": {"method": "r²SCAN+rVV10", "program": "dft", "energy_above_hull_meV_per_atom": 0, "magnetic_order": "none"}, "notes_on_the_results": {"notes": ["Without the coupling, neither edge is a threefold level that lies clear of the other bands, so no split-off energy is given."]}, "run_times": {"this_property": ["r²SCAN single point, 2 runs (12 atoms): 8 s (24 k-points) and 18 s (96 k-points) on 4 vCPUs (AMD EPYC).", "r²SCAN single point with band energies (12 atoms, 24 k-points, bands at 49 k-points): 12 s on 16 vCPUs (Intel Xeon).", "r²SCAN single point with band energies (12 atoms, 24 k-points, bands at 31 k-points): 31 s on 4 vCPUs (AMD EPYC).", "r²SCAN+SOC single point with band energies (12 atoms, 24 k-points, with a search for the band edges over many further k-points): 16 s on 16 vCPUs (AMD EPYC).", "Together these used 11 vCPU-minutes."]}}